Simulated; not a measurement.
{"material": "amorphous Hf₀.₇B₀.₃O₁.₈₅ on monolayer WSe₂", "family": "amorphous insulators on monolayer channels", "design": {"channel": "WSe2", "host": "Hf", "guest": "B", "share": 0.3, "nitrogen": 0}, "what": "one periodic stack of amorphous Hf₀.₇B₀.₃O₁.₈₅ and monolayer WSe₂, with two interfaces", "formula": "Hf32W12B14H8O89Se24", "method": "A stack is periodic, with one perfect trigonal prismatic sheet of 12 formula units between the two faces of a film of the insulator. The film was melted and quenched alone by the learned potential PET-MAD, with every mass set to 25 u, and four hydrogens on each face, which extra anions balance (two H₂O in an oxide). Restraints kept it within 21 Å, the anions apart, and each hydrogen on an anion near its face. That potential, with D3's dispersion, laid the sheet on the film and set the stack's height. Then r²SCAN+rVV10 relaxed its atoms for up to about eight steps at Γ, and r²SCAN at one other k-point lined up the sheet and the film's middle by the potentials at their atoms. The insulator's edges are medians over 6 cells of the glass alone, which PET-MAD quenched and r²SCAN relaxed. They are from PBE0 with 1/ε∞ of exact exchange, in one snapshot of PET-MAD's zero-point and 300 K vibrations. The sheet is cut from the 2H crystal, as r²SCAN+rVV10 relaxes that. Its edges are the free sheet's in HSE06, each moved as spin–orbit coupling moves r²SCAN's. The code is our DFT code, but for the crystal, the spin–orbit shifts and the glass's ε∞, which are VASP's.", "check_against_measurements": {"summary": "This method failed its check, against 20 barriers for holes by photoemission on MoS₂ and WS₂ of one or more layers. A change of insulator was 1.31 eV off (root mean square), where 0.5 was allowed and predicting no change gives 1.28. The values were 1.0 eV off, and the worst, one each of TiO₂ and ZnO, 2.5 eV. Three changes of channel on silica were 0.95 eV off, against 0.57. Six conduction edges by internal photoemission were from 0.4 eV too low to 1.4 eV too high. These figures are from before hydrogen was tethered to the anions in the melt. The channel's gap, which the barrier for electrons subtracts, is unchecked, as are the density, the permittivity and the bonds.", "properties": {}}, "caveats": ["The barriers rest on the dipoles of the film's faces, which the potential and the assumed amount of hydrogen set, and the standard errors leave that out. The potential feels no long-range field, and nothing keeps a film unpolarised. So a stack's barriers are for the film's middle, between faces whose own can differ by 2 eV. An insulator that is grown on a sheet may meet it quite differently, and its screening of the sheet's gap isn't included.", "A stack has a gap if r²SCAN gives it over 0.3 eV at its one k-point. The others are averaged in, and the mean is unsound if they are the majority.", "By our own rule, a cell is partly crystallised if its cations' strongest Bragg peak is over half a perfect crystal's. Glassy ones have 0.15 to 0.4 of it, and some lie between.", "The hybrid's gaps of these glasses can miss those of real films by about 2 eV either way. Silica's is 9.9 eV against a measured 8.9 (Afanas'ev and Stesmans, 2000).", "The quick quench leaves defects in some films, such as molecules of water, or silicon with under four anions."], "this_stack": {"electron_barrier_ev": 1.294, "hole_barrier_ev": 3.76, "r2scan_gap_at_one_k_point_ev": 2.304}, "mean_of_all_stacks": {"electron_barrier_ev": 1.556, "hole_barrier_ev": 3.497, "percent_with_a_gap": 100.0}, "partly_crystallised": false, "strongest_bragg_peak_of_the_cations": 0.201, "closest_pair_across_without_hydrogen": {"atoms": "Se–O", "angstrom": 3.16}, "hydrogens_on_no_anion": 0, "quench_ps": 13.8, "structure_from_learned_potential": {"lattice_angstrom": [[11.424, 0.0, 0.0], [-5.712, 9.894, 0.0], [0.0, 0.0, 27.881]], "sites_fractional": [["W", 0.1644, 0.6565, 0.0539], ["Se", 0.8315, 0.3242, 0.9939], ["Se", 0.8318, 0.3229, 0.1132], ["W", 0.3312, 0.9902, 0.0534], ["Se", 0.9974, 0.6563, 0.9948], ["Se", 0.998, 0.6565, 0.1138], ["W", 0.1647, 0.1577, 0.0535], ["Se", 0.8316, 0.823, 0.9945], ["Se", 0.8308, 0.8237, 0.1137], ["W", 0.3312, 0.4899, 0.0537], ["Se", 0.9979, 0.1565, 0.9938], ["Se", 0.9983, 0.1575, 0.1133], ["W", 0.4984, 0.8234, 0.0539], ["Se", 0.1651, 0.4908, 0.9939], ["Se", 0.1641, 0.4896, 0.113], ["W", 0.4973, 0.3237, 0.0536], ["Se", 0.1639, 0.9898, 0.9944], ["Se", 0.1651, 0.991, 0.1133], ["W", 0.6644, 0.6567, 0.054], ["Se", 0.3314, 0.3239, 0.9938], ["Se", 0.331, 0.3234, 0.1132], ["W", 0.8317, 0.9903, 0.0538], ["Se", 0.4984, 0.6569, 0.9942], ["Se", 0.4976, 0.6567, 0.1133], ["W", 0.6654, 0.1572, 0.0535], ["Se", 0.3315, 0.8228, 0.9944], ["Se", 0.3315, 0.8241, 0.113], ["W", 0.831, 0.4898, 0.0541], ["Se", 0.4983, 0.1572, 0.994], ["Se", 0.498, 0.1565, 0.1125], ["W", 0.9973, 0.823, 0.0542], ["Se", 0.6648, 0.4905, 0.9943], ["Se", 0.6637, 0.4895, 0.1135], ["W", 0.9981, 0.3235, 0.0533], ["Se", 0.6649, 0.9898, 0.9941], ["Se", 0.665, 0.9911, 0.1134], ["O", 0.0884, 0.0525, 0.4583], ["O", 0.5984, 0.0273, 0.5718], ["O", 0.14, 0.1612, 0.5531], ["Hf", 0.1784, 0.7961, 0.7125], ["O", 0.2655, 0.3212, 0.4431], ["O", 0.0709, 0.0116, 0.8243], ["O", 0.6677, 0.7251, 0.6719], ["B", 0.0232, 0.0684, 0.4196], ["Hf", 0.1027, 0.8851, 0.4705], ["Hf", 0.0929, 0.7279, 0.8322], ["O", 0.1823, 0.4971, 0.628], ["Hf", 0.8655, 0.4884, 0.6425], ["O", 0.0079, 0.7547, 0.4091], ["O", 0.0695, 0.6375, 0.3523], ["O", 0.6691, 0.2259, 0.2161], ["O", 0.3006, 0.7143, 0.7358], ["O", 0.4004, 0.9352, 0.7103], ["O", 0.0501, 0.4044, 0.4603], ["O", 0.926, 0.2575, 0.7892], ["O", 0.1485, 0.5913, 0.5364], ["B", 0.5302, 0.5563, 0.5304], ["Hf", 0.4701, 0.4031, 0.4346], ["Hf", 0.2015, 0.3259, 0.3744], ["O", 0.5821, 0.4556, 0.2777], ["O", 0.501, 0.5604, 0.4829], ["O", 0.6711, 0.436, 0.6263], ["B", 0.5346, 0.2213, 0.454], ["Hf", 0.2212, 0.044, 0.7845], ["O", 0.9725, 0.9655, 0.3843], ["O", 0.526, 0.8368, 0.4752], ["Hf", 0.8063, 0.1593, 0.5695], ["Hf", 0.2781, 0.3728, 0.593], ["O", 0.0868, 0.6132, 0.4356], ["Hf", 0.0844, 0.2529, 0.4916], ["O", 0.8296, 0.6262, 0.685], ["O", 0.5361, 0.3119, 0.4899], ["B", 0.0726, 0.0142, 0.3471], ["B", 0.1519, 0.9412, 0.2771], ["O", 0.6505, 0.559, 0.405], ["O", 0.462, 0.5896, 0.5617], ["O", 0.2783, 0.5861, 0.4435], ["O", 0.4951, 0.2486, 0.4117], ["O", 0.3704, 0.7878, 0.5474], ["O", 0.2795, 0.9001, 0.6135], ["Hf", 0.0969, 0.0935, 0.6876], ["B", 0.1403, 0.5213, 0.4309], ["O", 0.4863, 0.649, 0.3026], ["O", 0.0706, 0.9222, 0.3166], ["B", 0.4197, 0.8402, 0.7358], ["O", 0.0515, 0.9646, 0.6258], ["O", 0.3797, 0.4134, 0.8278], ["O", 0.7492, 0.3099, 0.5459], ["O", 0.8718, 0.31, 0.6239], ["O", 0.6487, 0.9759, 0.672], ["O", 0.1659, 0.1459, 0.3497], ["O", 0.8252, 0.4605, 0.7955], ["Hf", 0.0224, 0.3359, 0.6695], ["O", 0.2848, 0.1178, 0.6582], ["O", 0.8519, 0.5327, 0.4838], ["B", 0.9124, 0.155, 0.7624], ["O", 0.4148, 0.0978, 0.5462], ["O", 0.3959, 0.4342, 0.2305], ["O", 0.102, 0.5634, 0.8277], ["O", 0.2393, 0.4166, 0.5272], ["O", 0.5033, 0.1565, 0.6388], ["O", 0.0258, 0.6648, 0.754], ["O", 0.7059, 0.8365, 0.4233], ["O", 0.8871, 0.0754, 0.5113], ["O", 0.2001, 0.0589, 0.2518], ["Hf", 0.3256, 0.5468, 0.2636], ["O", 0.4306, 0.5263, 0.7303], ["O", 0.3781, 0.7473, 0.6437], ["Hf", 0.7011, 0.8802, 0.7208], ["O", 0.8842, 0.7894, 0.4822], ["O", 0.1272, 0.9416, 0.7227], ["O", 0.5325, 0.8502, 0.7541], ["O", 0.4066, 0.4301, 0.3677], ["O", 0.873, 0.0526, 0.6049], ["O", 0.3202, 0.65, 0.2082], ["O", 0.2292, 0.2015, 0.745], ["B", 0.584, 0.2606, 0.2171], ["O", 0.1444, 0.4563, 0.7226], ["Hf", 0.3199, 0.5761, 0.6882], ["Hf", 0.2146, 0.6985, 0.5997], ["O", 0.7717, 0.7271, 0.337], ["O", 0.973, 0.1788, 0.7169], ["Hf", 0.4179, 0.3678, 0.7652], ["O", 0.4881, 0.2921, 0.2161], ["Hf", 0.4523, 0.9684, 0.5091], ["B", 0.6168, 0.838, 0.4489], ["Hf", 0.2495, 0.0557, 0.5869], ["Hf", 0.8161, 0.7419, 0.404], ["O", 0.8335, 0.0198, 0.7762], ["Hf", 0.8717, 0.8883, 0.8209], ["Hf", 0.5825, 0.5114, 0.6762], ["O", 0.1795, 0.8431, 0.264], ["O", 0.4194, 0.1942, 0.7976], ["O", 0.5643, 0.123, 0.4647], ["Hf", 0.8652, 0.7983, 0.6497], ["Hf", 0.4949, 0.9647, 0.6374], ["O", 0.2822, 0.9077, 0.4713], ["B", 0.4234, 0.195, 0.6646], ["O", 0.2363, 0.8773, 0.7924], ["Hf", 0.8186, 0.6115, 0.7649], ["O", 0.1978, 0.3551, 0.2984], ["Hf", 0.9527, 0.986, 0.5567], ["O", 0.931, 0.5823, 0.5758], ["O", 0.8245, 0.7833, 0.5797], ["O", 0.9136, 0.7302, 0.8261], ["O", 0.1925, 0.5812, 0.3001], ["O", 0.6235, 0.4849, 0.7473], ["O", 0.8982, 0.9391, 0.6963], ["Hf", 0.5706, 0.2992, 0.5626], ["B", 0.053, 0.6651, 0.3985], ["O", 0.0799, 0.6715, 0.6561], ["Hf", 0.3408, 0.6193, 0.5097], ["B", 0.4877, 0.3992, 0.2424], ["Hf", 0.985, 0.4506, 0.774], ["Hf", 0.8231, 0.6397, 0.5315], ["O", 0.4115, 0.4888, 0.6447], ["Hf", 0.586, 0.5699, 0.3309], ["O", 0.3884, 0.2832, 0.5847], ["Hf", 0.9575, 0.4586, 0.5153], ["O", 0.0996, 0.9102, 0.5403], ["O", 0.7803, 0.882, 0.8798], ["O", 0.624, 0.5178, 0.544], ["O", 0.1514, 0.8043, 0.8957], ["O", 0.9096, 0.4198, 0.7028], ["B", 0.1321, 0.5624, 0.3418], ["O", 0.1393, 0.2546, 0.6448], ["O", 0.018, 0.1834, 0.4163], ["O", 0.9821, 0.3064, 0.5416], ["O", 0.7549, 0.7613, 0.7687], ["O", 0.132, 0.4736, 0.3775], ["O", 0.4704, 0.3045, 0.6934], ["H", 0.2601, 0.0682, 0.2261], ["H", 0.2796, 0.7058, 0.2119], ["H", 0.2026, 0.2813, 0.2834], ["H", 0.1442, 0.7678, 0.2863], ["H", 0.1567, 0.8716, 0.9175], ["H", 0.4975, 0.1876, 0.806], ["H", 0.3534, 0.4786, 0.836], ["H", 0.7394, 0.9274, 0.8953]]}, "structure_after_r2scan": {"lattice_angstrom": [[11.424, 0.0, 0.0], [-5.712, 9.894, 0.0], [0.0, 0.0, 27.881]], "sites_fractional": [["W", 0.1623, 0.6274, 0.0523], ["Se", 0.8292, 0.2948, 0.9921], ["Se", 0.8299, 0.294, 0.1122], ["W", 0.3301, 0.9617, 0.0522], ["Se", 0.9955, 0.6273, 0.9926], ["Se", 0.996, 0.627, 0.1126], ["W", 0.1628, 0.1294, 0.0526], ["Se", 0.8297, 0.7937, 0.9928], ["Se", 0.8292, 0.7942, 0.1127], ["W", 0.3296, 0.4612, 0.0524], ["Se", 0.9958, 0.1273, 0.9922], ["Se", 0.9959, 0.1285, 0.1124], ["W", 0.4962, 0.7938, 0.0525], ["Se", 0.163, 0.4613, 0.9922], ["Se", 0.1615, 0.4597, 0.1119], ["W", 0.4954, 0.2941, 0.0525], ["Se", 0.1621, 0.9621, 0.9937], ["Se", 0.1631, 0.9619, 0.1123], ["W", 0.6627, 0.6279, 0.0526], ["Se", 0.3295, 0.2949, 0.9924], ["Se", 0.3293, 0.2948, 0.1126], ["W", 0.83, 0.9609, 0.0525], ["Se", 0.4964, 0.6277, 0.9925], ["Se", 0.4961, 0.6275, 0.1125], ["W", 0.6632, 0.1284, 0.0522], ["Se", 0.3298, 0.7942, 0.9926], ["Se", 0.3295, 0.7954, 0.1117], ["W", 0.8296, 0.4606, 0.0525], ["Se", 0.4962, 0.1282, 0.9923], ["Se", 0.4963, 0.1276, 0.1121], ["W", 0.9954, 0.7934, 0.0529], ["Se", 0.6626, 0.461, 0.9927], ["Se", 0.6626, 0.4608, 0.1124], ["W", 0.9954, 0.294, 0.0518], ["Se", 0.663, 0.9607, 0.9927], ["Se", 0.663, 0.9615, 0.1123], ["O", 0.0888, 0.0589, 0.4591], ["O", 0.5992, 0.0365, 0.5724], ["O", 0.1399, 0.168, 0.5528], ["Hf", 0.18, 0.8056, 0.7136], ["O", 0.2655, 0.3286, 0.4444], ["O", 0.0697, 0.0171, 0.8241], ["O", 0.6728, 0.7341, 0.6723], ["B", 0.0243, 0.0743, 0.42], ["Hf", 0.1019, 0.8912, 0.4713], ["Hf", 0.0952, 0.7363, 0.8327], ["O", 0.1854, 0.5075, 0.6289], ["Hf", 0.8678, 0.4953, 0.6429], ["O", 0.0073, 0.7592, 0.4093], ["O", 0.0776, 0.6479, 0.3528], ["O", 0.6816, 0.2357, 0.2163], ["O", 0.3016, 0.723, 0.7364], ["O", 0.4036, 0.9441, 0.7107], ["O", 0.0552, 0.4123, 0.4604], ["O", 0.9332, 0.2658, 0.7899], ["O", 0.1502, 0.5998, 0.5372], ["B", 0.5312, 0.5635, 0.5317], ["Hf", 0.47, 0.4106, 0.4356], ["Hf", 0.2009, 0.3313, 0.3748], ["O", 0.581, 0.4503, 0.2805], ["O", 0.5019, 0.5684, 0.4843], ["O", 0.6734, 0.4448, 0.6273], ["B", 0.534, 0.2285, 0.4554], ["Hf", 0.2211, 0.0514, 0.7852], ["O", 0.9735, 0.971, 0.3848], ["O", 0.5299, 0.8456, 0.4766], ["Hf", 0.8073, 0.168, 0.5695], ["Hf", 0.2833, 0.3848, 0.5941], ["O", 0.0864, 0.6184, 0.4364], ["Hf", 0.0874, 0.2597, 0.4922], ["O", 0.8291, 0.6302, 0.6869], ["O", 0.5343, 0.3184, 0.4914], ["B", 0.0704, 0.0231, 0.3465], ["B", 0.1311, 0.9731, 0.2679], ["O", 0.6495, 0.5645, 0.4062], ["O", 0.4608, 0.5942, 0.5632], ["O", 0.2822, 0.5974, 0.4443], ["O", 0.4946, 0.256, 0.4129], ["O", 0.372, 0.7955, 0.5487], ["O", 0.2797, 0.908, 0.6142], ["Hf", 0.0994, 0.1032, 0.688], ["B", 0.144, 0.5296, 0.431], ["O", 0.4858, 0.6459, 0.2998], ["O", 0.0577, 0.94, 0.3103], ["B", 0.4219, 0.8483, 0.736], ["O", 0.0541, 0.9738, 0.6264], ["O", 0.3824, 0.4213, 0.8292], ["O", 0.7499, 0.3194, 0.5466], ["O", 0.8756, 0.3198, 0.6239], ["O", 0.6521, 0.985, 0.6719], ["O", 0.1706, 0.1509, 0.3532], ["O", 0.8259, 0.4636, 0.7948], ["Hf", 0.0253, 0.3441, 0.6696], ["O", 0.2871, 0.127, 0.6586], ["O", 0.8524, 0.5418, 0.4845], ["B", 0.9161, 0.1625, 0.7628], ["O", 0.4151, 0.1042, 0.5471], ["O", 0.3874, 0.4167, 0.2352], ["O", 0.1033, 0.5717, 0.8279], ["O", 0.2393, 0.4244, 0.5282], ["O", 0.5054, 0.1667, 0.639], ["O", 0.0271, 0.6722, 0.7545], ["O", 0.7066, 0.8423, 0.4238], ["O", 0.8833, 0.0798, 0.5127], ["O", 0.1804, 0.1009, 0.2501], ["Hf", 0.3215, 0.5401, 0.2625], ["O", 0.4335, 0.5343, 0.7311], ["O", 0.3798, 0.7572, 0.6445], ["Hf", 0.7058, 0.8894, 0.7209], ["O", 0.8848, 0.7957, 0.4831], ["O", 0.1283, 0.9504, 0.7226], ["O", 0.5345, 0.8553, 0.7533], ["O", 0.4056, 0.4367, 0.3689], ["O", 0.8799, 0.0695, 0.6064], ["O", 0.3143, 0.628, 0.2041], ["O", 0.2306, 0.2094, 0.7457], ["B", 0.5895, 0.2602, 0.2193], ["O", 0.1481, 0.4638, 0.723], ["Hf", 0.323, 0.5858, 0.6898], ["Hf", 0.2149, 0.7067, 0.6007], ["O", 0.7698, 0.7297, 0.3375], ["O", 0.9756, 0.1871, 0.7168], ["Hf", 0.4175, 0.3756, 0.7668], ["O", 0.4874, 0.2826, 0.2199], ["Hf", 0.4536, 0.9758, 0.5101], ["B", 0.6197, 0.8455, 0.4501], ["Hf", 0.25, 0.0634, 0.5874], ["Hf", 0.815, 0.746, 0.4039], ["O", 0.8367, 0.0275, 0.7761], ["Hf", 0.8706, 0.8925, 0.8224], ["Hf", 0.5855, 0.5203, 0.6785], ["O", 0.15, 0.8795, 0.2448], ["O", 0.4188, 0.2014, 0.7987], ["O", 0.5647, 0.1309, 0.466], ["Hf", 0.8705, 0.8042, 0.6514], ["Hf", 0.4966, 0.9728, 0.6384], ["O", 0.2809, 0.9133, 0.4736], ["B", 0.4252, 0.2046, 0.6652], ["O", 0.2359, 0.8847, 0.7914], ["Hf", 0.8198, 0.6167, 0.7666], ["O", 0.1884, 0.3531, 0.2998], ["Hf", 0.9522, 0.9947, 0.5585], ["O", 0.9345, 0.5913, 0.5764], ["O", 0.828, 0.7918, 0.5816], ["O", 0.9137, 0.7346, 0.8272], ["O", 0.2014, 0.5885, 0.301], ["O", 0.6235, 0.4927, 0.7495], ["O", 0.9012, 0.9477, 0.6959], ["Hf", 0.5712, 0.3057, 0.5641], ["B", 0.0558, 0.6722, 0.3988], ["O", 0.0797, 0.6812, 0.6568], ["Hf", 0.3409, 0.6267, 0.5106], ["B", 0.4837, 0.3874, 0.2461], ["Hf", 0.9886, 0.4578, 0.7747], ["Hf", 0.8252, 0.6479, 0.5328], ["O", 0.4147, 0.4983, 0.6461], ["Hf", 0.5837, 0.571, 0.3308], ["O", 0.389, 0.2914, 0.5852], ["Hf", 0.9612, 0.4684, 0.5141], ["O", 0.0994, 0.9186, 0.5409], ["O", 0.7707, 0.8815, 0.8782], ["O", 0.6259, 0.5265, 0.5451], ["O", 0.1613, 0.8174, 0.8939], ["O", 0.9154, 0.4283, 0.7028], ["B", 0.1398, 0.5723, 0.3423], ["O", 0.1441, 0.2646, 0.6451], ["O", 0.0179, 0.1887, 0.417], ["O", 0.9808, 0.3143, 0.5403], ["O", 0.7594, 0.7701, 0.7684], ["O", 0.1366, 0.4823, 0.3784], ["O", 0.4726, 0.3134, 0.6944], ["H", 0.2384, 0.1203, 0.2224], ["H", 0.2844, 0.6911, 0.1967], ["H", 0.191, 0.2791, 0.2837], ["H", 0.1152, 0.7959, 0.2625], ["H", 0.1767, 0.8765, 0.9206], ["H", 0.4933, 0.1997, 0.8141], ["H", 0.3648, 0.4831, 0.8466], ["H", 0.7365, 0.9008, 0.9066]]}, "definitions": "The barrier for holes is the channel's valence edge less the insulator's, and that for electrons is the insulator's conduction edge less the channel's. By our own rule, the glass's valence edge passes over one filled level for every 20 anions, which in oxides usually puts it 0.2 to 0.7 eV under the highest, and with nitrogen can put it further. Its conduction edge passes over up to as many empty levels that are spread over fewer than ten atoms.", "run_times": ["r²SCAN and HSE06 on the channel in our DFT code, 2 runs (3 to 12 atoms): 24 to 45 s each on 16 vCPUs (AMD EPYC, Intel Xeon).", "melt, quench and vibrations of the glass with PET-MAD, 6 runs (114 atoms): 2,538 to 2,713 s each on 4 vCPUs (AMD EPYC).", "r²SCAN relaxation of the glass in our DFT code, 6 runs (114 atoms): 170 to 969 s each on 16 vCPUs (AMD EPYC, Intel Xeon).", "levels of the glass in our DFT code, once with HSE06 and twice with dielectric-dependent PBE0, 6 runs (114 atoms): 505 to 909 s each on 16 vCPUs (AMD EPYC, Intel Xeon).", "melt and quench of the film with PET-MAD, 16 runs (143 atoms): 2,099 to 2,759 s each on 4 vCPUs (AMD EPYC).", "relaxation of the sheet on the film with PET-MAD and D3, 16 runs (179 atoms): 391 to 828 s each on 4 vCPUs (AMD EPYC, Intel Xeon).", "r²SCAN+rVV10 relaxation of the stack in our DFT code, 16 runs (179 atoms): 109 to 521 s each on 16 vCPUs (AMD EPYC, Intel Xeon)."]}